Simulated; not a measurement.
{"formula": "Bi4Ge3O12", "space_group": "I-43d", "property": "an insulator's gap by GW with its levels iterated, and r²SCAN's screening held", "method": {"name": "evGW₀, starting from the crystal as relaxed in r²SCAN", "program": "VASP 6.6.1; our DFT code", "as_run": ["evGW₀, by VASP on top of our DFT code's G₀W₀, on the structure that r²SCAN relaxed in our DFT code, without spin–orbit coupling or phonons. The levels in G are iterated, while the orbitals and the screening stay r²SCAN's."], "by_quantity": ["band gap, least direct gap: evGW₀"], "in_general": "The quasiparticle levels are put back into the Green's function until they reproduce themselves, while the orbitals and the screening stay r²SCAN's. That suits s and p semiconductors, and fails where r²SCAN's bands are poor. Spin–orbit coupling and phonons are left out. On nine simple solids it missed measured gaps, with phonons' effect removed, by 0.1 eV on average and 0.4 at worst. Our DFT code calculates the first step and VASP the further cycles. Our own scripts extrapolate the first step in plane waves and k-points, add the cycles' change, and interpolate onto denser bands."}, "notes": ["evGW₀, by VASP on top of our DFT code's G₀W₀, on the structure that r²SCAN relaxed in our DFT code, without spin–orbit coupling or phonons. The levels in G are iterated, while the orbitals and the screening stay r²SCAN's.", "Spin–orbit coupling on Bi can narrow the gap by tenths of an eV or more where its p or d states form a band edge, above all a degenerate one."], "structure": {"cell": {"a": 10.543}, "sites": [["Bi", "16c", 0.0865, 0.0865, 0.0865], ["Ge", "12a", 0.375, 0, 0.25], ["O", "48e", 0.0383, 0.1238, 0.6804]], "relaxed_in": "r²SCAN", "starting_structure": "a measured one from the Crystallography Open Database"}, "values": {"band_gap_by_evGW₀_in_eV": 5.83, "least_direct_gap_by_evGW₀_in_eV": 5.87}, "notes_on_the_results": {"notes": ["Band gap by evGW₀: 5.83 eV, indirect, from H to a point near k = (0.5, 0, 0). At their nearest, the two edges' k-points lie 0.30 Å⁻¹ apart. The least direct gap is 5.87 eV, at a point near k = (0.8, 0, 0). Here k is in the reciprocal axes of the conventional cell.", "Between the two edge states r²SCAN gives a gap of 4.19 eV, one step of GW from it gives 5.63 and evGW₀ gives 5.83.", "One step keeps only the share Z of the correction, 0.78 at the top and 0.83 at the bottom, and iterating the levels restores part of the rest.", "Convergence: the first step is our DFT code's, extrapolated in its k-mesh and basis, with a remainder that is fitted to higher cutoffs in small cells. What the cycles add to it is VASP's, on 2 k-points with the screening cut off at 100 eV. The numerical error is about ±0.14 eV, its largest part from the first step's extrapolations."], "on_the_method": {"caveats": ["The numerical error is about ±0.14 eV, its largest part from the first step's extrapolations."], "uncertainty_of_the_calculation": {"band gap": "0.14 eV"}}}, "run_times": {"this_calculation": ["Our DFT code, G₀W₀@r²SCAN quasiparticle energies with their ground state, 4 runs (38 atoms): from 89 s (1 k-point, 1,638 bands, 105 eV screening cutoff) to 17 min (16 k-points, 1,505 bands, 100 eV screening cutoff) on 16 vCPUs (AMD EPYC), summing to 29 min.", "Our DFT code, G₀W₀@r²SCAN quasiparticle energies with their ground state (38 atoms, 1 k-point, 1,505 bands, 100 eV screening cutoff): 3.7 min on 4 vCPUs (Intel Xeon).", "Our DFT code, G₀W₀@r²SCAN quasiparticle energies with their ground state (38 atoms, 1 k-point, 5,784 bands, 260 eV screening cutoff): 12 min on 60 vCPUs (AMD EPYC)."]}}